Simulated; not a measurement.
{"formula": "Y4AsTe3", "space_group": "Cmmm", "property": "orbital make-up of the electronic states", "method": {"name": "r²SCAN+rVV10, with Löwdin's projections of the states", "program": "our DFT code", "known_error": "In our tests on 61 crystals, our DFT code and VASP agreed within 0.05 eV on a centre and 1 point on a share nine times in ten, but another choice of orbitals often changes a share by 10 to 60% of itself, and typically moves a centre by 0.1 eV, or by 0.3 for an early metal's d and 0.7 for a metal's p."}, "notes": ["Our DFT code projects the states on free atoms' orbitals, made orthogonal by Löwdin's method, and our own script averages over energy, so counts and shares are approximate.", "A shell's centre is the mean energy of the middle 80% of its filled states, over all its element's atoms, and its marks are the means around their 10% and 90% points. Its count includes its share of the bonds, so a formally empty shell has one too.", "Energies are from the Fermi level, and states are counted down to −17 eV. A shell may have gaps between its marks, so its centre is a mean and needn't be a level. Weight in a distant band can pull a mark far out, and the centre too.", "Densities of states are of both spins, and are converged to about 5%, except beside narrow peaks and in dips. Those at the Fermi level are averaged over about 0.1 eV, so beside a steep edge they take in its tail.", "The rest of the states lies in shells that aren't named, such as most elements' outer s, or in no orbital, as between the atoms. Most metals' empty p shells aren't projected on, so their neighbours' counts and shares take in part of that weight.", "The d shell of Y is wide enough to take in part of the neighbours' states, so its weight in the filled states and at the Fermi level can be too high.", "These states are calculated without spin–orbit coupling, which would split Te 5p."], "caution": "The crystal's structure or ground state is in some doubt; see the notes after the results.", "structure": {"cell": {"a": 8.666, "b": 12.156, "c": 4.241}, "sites": [["Y", "4g", 0.2782, 0, 0], ["Y", "4j", 0, 0.2674, 0.5], ["As", "2c", 0.5, 0, 0.5], ["Te", "2d", 0, 0, 0.5], ["Te", "4e", 0.25, 0.25, 0]], "relaxed_in": "r²SCAN+rVV10", "starting_structure": "a calculated one from the Alexandria database"}, "values": {"filled_shells": {"Y 4d": {"electrons_per_atom": 2.2, "centre_eV": null, "lower_mark_eV": null, "upper_mark_eV": -0.4}, "As 4s": {"electrons_per_atom": 1.5, "centre_eV": -11.62, "lower_mark_eV": -11.7, "upper_mark_eV": -11.4}, "As 4p": {"electrons_per_atom": 3.9, "centre_eV": -3.55, "lower_mark_eV": -4.9, "upper_mark_eV": -2.9}, "Te 5s": {"electrons_per_atom": 1.6, "centre_eV": -12.77, "lower_mark_eV": -13.2, "upper_mark_eV": -12.1}, "Te 5p": {"electrons_per_atom": 4.6, "centre_eV": -4.42, "lower_mark_eV": -5.7, "upper_mark_eV": -3.1}}, "states_at_the_fermi_level_per_eV_per_atom": 0.42, "mean_states_per_eV_per_atom_in_ranges_from_the_fermi_level": {"−1.5 to 0 eV": 0.25, "−0.3 to 0 eV": 0.36, "0 to 0.3 eV": 0.45, "0 to 1.5 eV": 0.69}, "shares_at_the_fermi_level_percent": {"Y 4d": 85, "Te 5p": 7, "As 4p": 1, "the rest": 6}, "states_at_the_fermi_level_per_eV_per_atom_of_its_element": {"Y 4d": 0.71, "As 4s": 0.005, "As 4p": 0.046, "Te 5s": 0.005, "Te 5p": 0.074}}, "ground_state": {"method": "r²SCAN+rVV10", "program": "our DFT code", "energy_above_hull_meV_per_atom": 18, "magnetic_order": "none"}, "notes_on_the_results": {"notes": ["Part of Y 4d lies far down, among the s bands, which pull its lower mark down to −9.2 eV, and can pull its centre too, which comes out at −3.39 eV, so neither is given as a value.", "Within 1.5 eV of the Fermi level the density of states, per eV and atom and averaged over about 0.1 eV, is highest (1.11) at the upper end of that range. Within 1.5 eV of the Fermi level it is lowest (0.048) at the lower end of that range.", "The remaining notes are on the crystal's structure and ground state.", "Learned potentials relaxed some other structures of this formula and put them higher, and DFT didn't calculate them, so one may still be lower."]}, "run_times": {"this_property": ["Our DFT code, r²SCAN+rVV10 single point with density of states (8 atoms, 225 k-points, 1,600-point k-mesh for the density of states): 27 s on 16 vCPUs (AMD EPYC)."]}}